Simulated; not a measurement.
{"title": "NH₃ forming from NH₂ and a neighbouring NH, on bare TiN(100) (after 3 HCl)", "sort": "an anion's removal by a neighbour's proton", "process": "chemical etching, by neutral molecules or atoms in a vacuum, with no ions, light or solvent", "equation": "*NH₂ + *NH → *N + NH₃(g)", "notation": "A star marks an atom that is bound to the rest of the solid, a dot a dangling bond, and (g) one molecule or atom in the gas.", "surface": "bare TiN(100). The surface had already been through *Ti + *N + HCl(g) → *Ti–Cl + *N–H. Then came *Ti + *NH + HCl(g) → *Ti–Cl + *NH–H. Then came *Ti + *N + HCl(g) → *Ti–Cl + *N–H. Each earlier step gave the lowest such product that a search found, whatever its barrier. Their halogens were then tried in other places nearby, which gave the lower form from which the energies count. Paths were sought from the form before that move.", "series": [{"series": "An anion takes a neighbour's proton and leaves (the earlier steps: 3 × HCl)", "what_changes": "the surface and its site", "here": "bare TiN(100); NH₂"}], "method": {"slab": "The slab was cut from the bulk crystal, with 4 atomic layers. The lowest 2 are held at the bulk's places. For this record DFT relaxed all but the 52 held atoms of the slab's 110 (Ti₅₂N₅₂H₃Cl₃), in a periodic cell of 10.77 by 10.77 Å at 90° (1.16 nm²) that is 22.5 Å high.", "dft": "Plane-wave PAW DFT, with a cutoff of 510 eV (around which the plane waves fade out), a 3×3 mesh of k-points centred on Γ, Gaussian smearing of 0.2 eV and a dipole correction. Each gas is one molecule in a box, at the same cutoff. Structures were converged on r²SCAN+rVV10's own forces, to 0.03 eV/Å unless a doubt says otherwise, by our optimiser, in which a learned potential only chooses the next point. Each energy is then a single point with a search for lower electronic states, magnetic ones included. The values in rev-vdW-DF2 and RPBE are such single points on r²SCAN+rVV10's structures, and not those methods' own minima or saddles. RPBE has no dispersion term, so can put a state that dispersion binds, as it does a large adsorbed molecule, far too high.", "search": "Paths were searched with the potential PET-MAD (PET-MAD-S 1.6, learned from r²SCAN without spin), with D3(BJ) added. From 1 choice of reacting atoms it relaxed 95 poses with the bonds half made, tried to climb from 1 of them to saddles, and drove the bonds from 10 other starts, and found 10 paths, repeats included. 4 of the lowest paths were then tried in DFT. The record gives the lowest, preferring those without side reactions. Each saddle has a negative curvature in DFT, and was followed down on both sides. A lower path, or another reaction altogether, may exist. Beside those counts, a second search from 22 new starts, with another learned potential, offered DFT two further paths. The path that is given came from it. The lowest product was also sought by a second search, from new starts.", "zero_point_terms": "They are harmonic, from the vibrations of 16 atoms at and around the reacting bonds, with all the others held.", "warnings": "The optimiser's points go through the program's interface for dynamics, which can warn of a trajectory's energy whenever the search jumps to an unrelated structure. A real change of electronic state at a given structure shows against its single point, and is then listed as a doubt."}, "known_errors": ["This sort of step hasn't been checked against measurements. Where 17 saddles from the same search were set against experiments, mostly for small molecules on silicon and metals, r²SCAN+rVV10's energy from the gas was off by 0.38 eV on average (70% of their mean size), and too low in 16. In a related check of 14 measured bonds of H, O, Cl and I atoms to metals, r²SCAN+rVV10 overbound by a mean 12% (28% in the four with a halogen), where RPBE erred by 5%.", "In a random 44 steps with a whole barrier, a harder search from another seed moved that by a mean 0.04 eV (3%), and lowered no highest saddle by over 0.05 eV, but in two it found only a barrier 0.3 or 0.5 eV (5 or 48%) higher. Of eight with a partial or stray path, it lowered one by 1.05 eV (75% of those barriers' mean). Of 11 with no barrier, it gave a saddle in one. ", "Energies are electronic ones, extrapolated to no smearing, with no zero-point, thermal or entropy terms and no spin–orbit coupling. They hold for this slab and coverage, and the slab's size wasn't varied for this case.", "A surface that earlier steps prepared may not be in its lowest form. ", "In tests on other adsorbates, a slab of six layers bound them less strongly than this one, by a mean 0.09 eV in r²SCAN+rVV10 (1 to 11%)."], "doubts": ["Some of these results are doubtful; see the notes after them."], "reacting_bonds": {"mechanism_searched": "A proton moves from NH to NH₂, which leaves as NH₃.", "site_and_mechanism": "directly", "bonds_to_form": ["N92–H110"], "bonds_to_break": ["N93–H110"], "bonds_free_to_break_or_stay": ["N92–Ti80", "N92–Ti84"]}, "outcome": "One saddle was found on the path. The step's largest rise is from the path's end to the products apart.", "values": [{"quantity": "barrier, for a later part of the step", "definition": "The energy of the saddle less that of the surface before the step. The path itself starts 0.21 eV above the latter, and no barrier between those two was calculated.", "eV": {"r²SCAN+rVV10": 0.42, "rev-vdW-DF2": 0.33, "RPBE": 0.45}, "agreement": "The slab's 2 methods with dispersion span 0.09 eV, or 21% of r²SCAN+rVV10's value.", "zero_point_term_to_add_eV": {"r²SCAN+rVV10": -0.12}}, {"quantity": "reverse barrier, for a part of the step", "definition": "The energy of the saddle less that of the path's end.", "eV": {"r²SCAN+rVV10": 1.51, "rev-vdW-DF2": 1.49, "RPBE": 1.63}, "agreement": "The slab's 2 methods with dispersion span 0.02 eV, or 1% of r²SCAN+rVV10's value.", "zero_point_term_to_add_eV": {"r²SCAN+rVV10": -0.17}}, {"quantity": "largest rise", "definition": "Each method's own largest rise from one state to a later one, between the reactants and the products, among the states that it calculated. In r²SCAN+rVV10 it's from the path's end to the products apart.", "eV": {"r²SCAN+rVV10": 1.35, "rev-vdW-DF2": 1.24, "RPBE": 0.68}, "agreement": "The slab's 2 methods with dispersion span 0.11 eV, or 8% of r²SCAN+rVV10's value.", "zero_point_term_to_add_eV": {"r²SCAN+rVV10": -0.13}}, {"quantity": "reaction energy", "definition": "The energy of the products apart less that of the surface before the step. It's negative where the step releases energy. The surface after was relaxed from this path's end, and may not be in its lowest form.", "eV": {"r²SCAN+rVV10": 0.27, "rev-vdW-DF2": 0.07, "RPBE": -0.5}, "agreement": "The slab's 2 methods with dispersion agree on the sign, and span 0.20 eV, or 74% of r²SCAN+rVV10's value. RPBE, without dispersion, has the opposite sign to r²SCAN+rVV10.", "zero_point_term_to_add_eV": {"r²SCAN+rVV10": -0.07}}, {"quantity": "reaction energy before anything leaves", "definition": "The energy of the path's end less that of the surface before the step.", "eV": {"r²SCAN+rVV10": -1.09, "rev-vdW-DF2": -1.16, "RPBE": -1.18}, "agreement": "The slab's 2 methods with dispersion agree on the sign, and span 0.07 eV, or 6% of r²SCAN+rVV10's value. RPBE, without dispersion, has the same sign as r²SCAN+rVV10.", "zero_point_term_to_add_eV": {"r²SCAN+rVV10": 0.06}}, {"quantity": "desorption energy of what leaves", "definition": "The energy of the products apart less that of the path's end. It includes the surface's relaxation afterwards, and no barrier to it was searched for.", "eV": {"r²SCAN+rVV10": 1.35, "rev-vdW-DF2": 1.24, "RPBE": 0.68}, "agreement": "The slab's 2 methods with dispersion agree on the sign, and span 0.11 eV, or 8% of r²SCAN+rVV10's value. RPBE, without dispersion, has the same sign as r²SCAN+rVV10.", "zero_point_term_to_add_eV": {"r²SCAN+rVV10": -0.13}}], "notes": ["A separate search over sites and conformers found no product of this equation alone that lies more than 0.05 eV below this path's.", "rev-vdW-DF2's values are less sure, since the program warned of the path's end (density in vacuum).", "RPBE's values are less sure, since the program warned of the saddle and the path's end (density in vacuum)."], "states": {"about": "All of these are r²SCAN+rVV10's, unless a key names another method. An atom's number is its place in the cell, and a bonded neighbour is any atom within about 1.3 times the sum of the covalent radii, which at a saddle can be a mere contact. Energies count from the surface before the step, with any arriving gas far away. An imaginary wavenumber is from DFT's curvature along a direction that the optimiser's model gave, so its size is a lower limit. Stiff vibrations are the harmonic ones above 1300 cm⁻¹, of the atoms around the reacting bonds alone. Where a molecule has no bound empty level, its LUMO is a state of its box. A d band's centre is taken from 10 eV below the Fermi level to 5 eV above. The dipole is the whole cell's, and is positive where its positive end is on top.", "in_order": [{"state": "the surface before the step", "is": "a minimum", "energy_eV": 0.0, "lengths_Å": {"N92–H110": 4.14, "N93–H110": 1.04, "N92–Ti80": 3.54, "N92–Ti84": 3.49}, "stiff_vibrations_per_cm": [1546, 3200, 3376, 3477], "bonded_neighbours_Å": {"Ti80": "N94 1.96, N67 1.99, N102 2.03, N93 2.16", "Ti84": "N97 1.97, N96 2.02, N71 2.15, N93 2.20, Cl107 2.36", "N92": "H108 1.02, H106 1.02, Ti79 2.13, Ti83 2.14", "N93": "H110 1.04, Ti80 2.16, Ti59 2.20, Ti84 2.20, Ti85 2.25, Ti86 2.27", "H110": "N93 1.04"}, "bader_charges_e": {"Ti80": 1.7, "Ti84": 1.8, "N92": -1.37, "N93": -1.74, "H110": 0.43}, "work_function_eV": 4.78, "d_band_centres_from_the_fermi_level_eV": {"Ti80": 0.6, "Ti84": 0.61}, "dipole_e_Å": -1.45}, {"state": "the path's start", "is": "a minimum", "energy_eV": 0.21, "lengths_Å": {"N92–H110": 2.47, "N93–H110": 1.04, "N92–Ti80": 1.92, "N92–Ti84": 4.25}, "other_bonds_since_the_reactants": "Ti79–Cl107, Ti80–Cl107, Ti82–Cl105, Ti83–Cl107 and Ti85–Cl109 formed, and N67–Ti80, Ti79–N92, Ti83–N92, Ti86–Cl109 and Ti91–Cl105 parted"}, {"state": "the saddle", "is": "a saddle", "energy_eV": 0.42, "lengths_Å": {"N92–H110": 1.51, "N93–H110": 1.19, "N92–Ti80": 2.05, "N92–Ti84": 3.84}, "angles_deg": {"N93–H110–N92": 150, "Ti80–N92–H110": 69, "Ti84–N92–H110": 35}, "imaginary_wavenumber_per_cm": 888, "stiff_vibrations_per_cm": [1489, 1561, 3458, 3571], "bonded_neighbours_Å": {"Ti80": "N94 1.97, N102 2.01, N92 2.05, N67 2.22, N93 2.25, H110 2.07, Cl107 2.90", "Ti84": "N97 1.98, N71 2.02, N96 2.06, N93 2.13, Cl107 2.79", "N92": "H108 1.01, H106 1.02, Ti80 2.05", "N93": "H110 1.19, Ti84 2.13, Ti59 2.15, Ti85 2.18, Ti86 2.23, Ti80 2.25", "H110": "N93 1.19, Ti80 2.07"}, "bader_charges_e": {"Ti80": 1.86, "Ti84": 1.76, "N92": -1.28, "N93": -1.76, "H110": 0.46}, "work_function_eV": 4.42, "dipole_e_Å": -1.21, "other_bonds_since_the_reactants": "Ti79–Cl107, Ti80–Cl107, Ti82–Cl105, Ti83–Cl107 and Ti85–Cl109 formed, and Ti79–N92, Ti83–N92, Ti86–Cl109 and Ti91–Cl105 parted"}, {"state": "the path's end", "is": "a minimum", "energy_eV": -1.09, "lengths_Å": {"N92–H110": 1.02, "N93–H110": 2.75, "N92–Ti80": 2.27, "N92–Ti84": 4.08}, "stiff_vibrations_per_cm": [1644, 1674, 3348, 3455, 3546], "bonded_neighbours_Å": {"Ti80": "N94 1.96, N93 2.09, N102 2.10, N67 2.16, N92 2.27, Cl107 2.95", "Ti84": "N97 1.99, N71 2.03, N96 2.11, N93 2.11, Cl107 2.79", "N92": "H108 1.01, H110 1.02, H106 1.02, Ti80 2.27", "N93": "Ti80 2.09, Ti59 2.10, Ti84 2.11, Ti85 2.15, Ti86 2.15", "H110": "N92 1.02"}, "bader_charges_e": {"Ti80": 1.82, "Ti84": 1.75, "N92": -1.16, "N93": -1.74, "H110": 0.41}, "work_function_eV": 4.1, "dipole_e_Å": -1.01, "other_bonds_since_the_reactants": "Ti79–Cl107, Ti80–Cl107, Ti82–Cl105, Ti83–Cl107 and Ti85–Cl109 formed, and Ti79–N92, Ti83–N92, Ti86–Cl109 and Ti91–Cl105 parted"}, {"state": "the surface after the step", "is": "a minimum", "bonded_neighbours_Å": {"Ti80": "N94 1.99, N67 2.02, N93 2.10, N102 2.10, Cl107 2.71", "Ti84": "N97 1.99, N71 2.03, N93 2.10, N96 2.11, Cl107 2.75", "N93": "Ti80 2.10, Ti84 2.10, Ti59 2.12, Ti86 2.13, Ti85 2.14"}, "bader_charges_e": {"Ti80": 1.76, "Ti84": 1.75, "N93": -1.74}, "work_function_eV": 4.56, "dipole_e_Å": -1.3, "other_bonds_since_the_reactants": "Ti79–Cl107, Ti80–Cl107, Ti82–Cl105, Ti83–Cl107 and Ti85–Cl109 formed, and Ti86–Cl109 and Ti91–Cl105 parted"}, {"state": "the leaving gas", "is": "a molecule of NH₃", "lengths_Å": {"N92–H110": 1.01}, "stiff_vibrations_per_cm": [1669, 1669, 3474, 3591, 3592], "bonded_neighbours_Å": {"N92": "H106 1.01, H110 1.01, H108 1.01", "H110": "N92 1.01"}, "bader_charges_e": {"N92": -1.05, "H110": 0.35}, "homo_lumo_gap_eV": {"r²SCAN+rVV10": 6.23}}]}, "structures": {"about": "Positions in Å of the reacting groups and the atoms that hold them, with the vacuum along +z. The minima and saddles are r²SCAN+rVV10's. The slab is periodic in its plane, so two bonded atoms may be printed a cell apart.", "the path's start": "Ti59 2.05 0.40 10.23; N67 0.00 -0.01 10.28; N71 2.48 -1.66 10.27; Ti80 -0.15 0.21 12.66; Ti84 2.63 -1.72 12.28; Ti85 4.26 0.86 12.42; Ti86 1.66 2.59 12.23; N92 -0.12 0.61 14.54; N93 2.01 0.36 12.44; N94 -0.44 2.10 12.31; N96 2.91 -3.73 12.39; N97 4.56 -1.27 12.32; N102 -2.08 -0.42 12.36; H106 -0.27 1.55 14.90; Cl107 0.44 -2.33 13.91; H108 0.02 -0.03 15.30; H110 2.11 0.46 13.47", "the saddle": "Ti59 2.07 0.40 10.25; N67 0.00 0.00 10.29; N71 2.48 -1.66 10.27; Ti80 -0.15 0.15 12.49; Ti84 2.63 -1.69 12.28; Ti85 4.21 0.86 12.47; Ti86 1.68 2.56 12.23; N92 0.43 0.65 14.40; N93 2.09 0.37 12.40; N94 -0.44 2.09 12.29; N96 2.91 -3.73 12.39; N97 4.57 -1.27 12.33; N102 -2.07 -0.42 12.41; H106 0.18 1.56 14.76; Cl107 0.44 -2.33 13.88; H108 0.63 0.03 15.17; H110 1.63 0.56 13.48", "the path's end": "Ti59 2.06 0.40 10.25; N67 0.00 0.00 10.26; N71 2.48 -1.66 10.26; Ti80 -0.03 0.16 12.42; Ti84 2.60 -1.64 12.29; Ti85 4.13 0.85 12.45; Ti86 1.69 2.51 12.22; N92 0.13 0.59 14.65; N93 2.04 0.39 12.35; N94 -0.42 2.08 12.29; N96 2.90 -3.72 12.38; N97 4.55 -1.26 12.33; N102 -2.05 -0.42 12.42; H106 -0.16 1.56 14.84; Cl107 0.44 -2.34 13.92; H108 -0.41 -0.01 15.26; H110 1.10 0.51 14.93"}, "notes_on_the_results": {"doubts": ["The search met a form of the surface 0.49 eV below the one that it began from, and energies count from the lower. A state that doesn't share that form may be too high by about as much.", "By the surface after the step, Ti82–Cl105 formed, and Ti91–Cl105 parted too. The equation doesn't show that, and the energies include it.", "By the path's start N92, Cl105, Cl107 and Cl109 have already moved by over 1 Å, with Ti79–Cl107, Ti80–N92, Ti80–Cl107, Ti82–Cl105, Ti83–Cl107 and Ti85–Cl109 formed, and Ti79–N92, Ti83–N92, Ti86–Cl109 and Ti91–Cl105 parted. No saddle was located for that, and one may lie higher.", "The program warned of the electronic state or energy of the path's start (density in vacuum).", "The program warned of the electronic state or energy of the path's end (density in vacuum)."]}, "run_times": ["search for the lowest product with the learned potential PET-MAD and D3(BJ), 4 runs (106 to 110 atoms): 134 to 269 s each on 16 vCPUs (AMD EPYC, Intel Xeon).", "r²SCAN+rVV10 relaxation, with the learned potential PET-MAD choosing the steps, 18 runs (104 to 110 atoms): 102 to 572 s each on 16 vCPUs (AMD EPYC, AMD EPYC 9755, AMD EPYC 9R45, Intel Xeon, Intel Xeon 6975P-C).", "r²SCAN+rVV10 single point, with a search for lower electronic states, 21 runs (104 to 110 atoms): 528 to 2,455 s each on 16 vCPUs (AMD EPYC, AMD EPYC 9755, Intel Xeon, Intel Xeon 6975P-C).", "r²SCAN+rVV10 relaxation of a molecule in the DFT code, with the learned potential PET-MAD choosing the steps, 3 runs (2 to 4 atoms): 11 to 60 s each on 8 vCPUs (AMD EPYC, Intel Xeon).", "r²SCAN+rVV10 single point of a molecule in the DFT code, with a search for lower electronic states, 3 runs (2 to 4 atoms): 14 to 42 s each on 8 vCPUs (AMD EPYC, Intel Xeon).", "relaxations with the learned potential PET-MAD and D3(BJ), 3 runs (106 to 110 atoms): 158 to 343 s each on 8 vCPUs (AMD EPYC, Intel Xeon).", "search for the step's paths with the learned potential PET-MAD and D3(BJ) (110 atoms): 2,542 s on 16 vCPUs (AMD EPYC).", "starts for a second search with the learned potential PET-MAD and D3(BJ) (110 atoms): 153 s on 8 vCPUs (Intel Xeon).", "searches for saddles and their ends with a learned potential, and not DFT (110 atoms): 57 s on one shared H100.", "single points on a second search's paths with the learned potential PET-MAD and D3(BJ) (110 atoms): 51 s on 4 vCPUs (Intel Xeon).", "r²SCAN+rVV10 search for saddles and their ends in the DFT code, with the learned potential PET-MAD choosing the steps (110 atoms): 2,016 s on 16 vCPUs (AMD EPYC).", "first guesses at the step's saddles with the learned potential PET-MAD and D3(BJ) (110 atoms): 341 s on 16 vCPUs (AMD EPYC).", "relaxations with a learned potential, and not DFT (106 atoms): 14 s on one shared H100.", "checks of the proposed structures with the learned potential PET-MAD and D3(BJ) (110 atoms): 47 s on 8 vCPUs (AMD EPYC).", "rev-vdW-DF2 single point of a molecule in the DFT code, with a search for lower electronic states (4 atoms): 12 s on 8 vCPUs (AMD EPYC).", "RPBE single point of a molecule in the DFT code, with a search for lower electronic states (4 atoms): 9 s on 8 vCPUs (AMD EPYC).", "rev-vdW-DF2 single point, with a search for lower electronic states (110 atoms): 471 s on 16 vCPUs (AMD EPYC).", "RPBE single point, with a search for lower electronic states (110 atoms): 573 s on 16 vCPUs (Intel Xeon).", "rev-vdW-DF2 single points on 3 structures in the DFT code, with a search for lower electronic states (110 atoms): 1,792 s on 16 vCPUs (Intel Xeon).", "RPBE single points on 3 structures in the DFT code, with a search for lower electronic states (110 atoms): 1,298 s on 16 vCPUs (AMD EPYC).", "r²SCAN+rVV10 force constants by finite differences in the DFT code, 4 runs (106 to 110 atoms): 4,396 to 8,853 s each on 16 vCPUs (AMD EPYC, Intel Xeon, Intel Xeon Platinum 8259CL).", "r²SCAN+rVV10 force constants by finite differences in the DFT code (4 atoms): 50 s on 8 vCPUs (AMD EPYC)."]}